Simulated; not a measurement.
{"formula": "TlBiTe2", "space_group": "R-3m", "property": "the gap, split-off energies, and Rashba and valley splittings of an insulator", "method": {"name": "a study of the band edges with spin–orbit coupling, starting from the crystal as relaxed in r²SCAN+rVV10", "program": "dft", "settings": {"functional": "r2SCAN"}, "run_in": "r²SCAN with spin–orbit coupling", "as_run": ["The DFT code calculated the crystal again in r²SCAN with spin–orbit coupling, self-consistently and with no atom moved."], "in_general": "The DFT code finds the band edges self-consistently with spin–orbit coupling, on the ground state's structure. A Rashba or other linear coefficient is half the slope at which the spins' branches part, from where time reversal joins them. In r²SCAN, split-off energies lie typically 5% under the measurements in Carrier and Wei (arXiv:cond-mat/0403409). One giant Rashba splitting matches Sakano's photoemission (arXiv:1205.3005). The gaps are too narrow. The DFT code gives the levels and spins. Our own scripts take their differences and slopes, and take the crystal field out of a split-off energy by Hopfield's model."}, "notes": ["The DFT code calculated the crystal again in r²SCAN with spin–orbit coupling, self-consistently and with no atom moved.", "The crystal has an inversion, which with time reversal keeps every level twofold, so no band's spins are split."], "structure": {"cell": {"a": 4.522, "c": 23.504}, "sites": [["Tl", "3a", 0, 0, 0], ["Bi", "3b", 0, 0, 0.5], ["Te", "6c", 0, 0, 0.242]], "relaxed_in": "r²SCAN+rVV10", "starting_structure": "a calculated one from the Materials Project"}, "values": {"band_gap_with_spin–orbit_coupling_in_r²SCAN_in_eV": 0.05, "split-off_energy_of_the_valence_edge_in_r²SCAN_in_eV": null, "spin_splitting_at_the_valence_edge_in_r²SCAN_in_meV": 0, "linear_coefficient_of_the_valence_edge's_spin_splitting_in_r²SCAN_in_eV_Å": 0, "share_of_Rashba's_pattern_in_the_valence_edge's_spins_in_r²SCAN_in_%": 0, "share_of_the_valence_edge's_spins_on_one_axis_in_r²SCAN_in_%": null, "overall_share_of_the_valence_edge's_spins_on_one_axis_in_r²SCAN_in_%": null, "split-off_energy_of_the_conduction_edge_in_r²SCAN_in_eV": null, "spin_splitting_at_the_conduction_edge_in_r²SCAN_in_meV": 0, "linear_coefficient_of_the_conduction_edge's_spin_splitting_in_r²SCAN_in_eV_Å": 0, "share_of_Rashba's_pattern_in_the_conduction_edge's_spins_in_r²SCAN_in_%": 0, "share_of_the_conduction_edge's_spins_on_one_axis_in_r²SCAN_in_%": null, "overall_share_of_the_conduction_edge's_spins_on_one_axis_in_r²SCAN_in_%": null, "valley_splitting_of_the_valence_edge_in_r²SCAN_in_meV": 0}, "notes_on_the_results": {"notes": ["Band gap with the coupling: 0.05 eV, indirect, from a point near k = (0.12, 0, 1.11) to Γ, against 0.58 eV without it. Here k is in the reciprocal axes of the conventional cell.", "Without the coupling, the conduction edge at Γ has three levels within 611 meV. With it, the second pair of levels there lies 1.18 eV higher than the first, and the third 1.65 eV higher. The closest fit to one threefold level has a split-off energy of 1.32 eV. That doesn't count as a value, since levels so far apart may be unrelated, and fit by chance.", "Without the coupling, the valence edge isn't a threefold level that lies clear of the other bands, so it gets no split-off energy."]}, "run_times": {"this_calculation": ["r²SCAN single point, 2 runs (4 atoms): 7 s (64 k-points) and 10 s (256 k-points) on 4 vCPUs (AMD EPYC).", "r²SCAN single point with band energies, 3 runs (4 atoms, 196 k-points): from 5 s (bands at 11 k-points) to 15 s (bands at 98 k-points) on 4 vCPUs (AMD EPYC), summing to 27 s.", "r²SCAN+SOC single point with band energies (4 atoms, 108 k-points, with a search for the band edges over many further k-points): 28 s on 16 vCPUs (AMD EPYC).", "Together these used 10 vCPU-minutes."]}}